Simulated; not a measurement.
{"material": "Pm-3m YAg(100) on I4/mcm Co₂B(211)", "family": "joints between two conductors", "design": {"substrate": "Co2B", "film": "YAg", "fit": 1}, "method": "One abrupt interface between two stoichiometric slabs in vacuum, at 0 K, with the film strained to the substrate. Indices are on the axes of each space group's standard setting. Each crystal was relaxed beforehand in r²SCAN+rVV10 in VASP. The learned potential PET-MAD ranked its faces and endings, and with D3 chose the arrangement, and but for magnetic metals and some other magnets set the film's thinning and inner displacements and each slab's far face, which DFT holds as they are. r²SCAN+rVV10 in our DFT code (PAW, 480 eV, dipole correction) relaxed up to 6 Å on each side of the interface, and the same atoms of each slab alone, for up to three pairs of endings. The values are those of the pair with the highest work of separation less the cost of its two cuts, which is the potential's less what the bare slabs gain in DFT.", "check_against_measurements": {"summary": "The works were compared with published values for 30 pairs. The 6 pairs of solid elements, whose values rest on estimated surface energies, were 0.27 J/m² off (root mean square), but the 24 of a metal on a carbide, nitride or boride, mostly measured as liquid drops and then raised by 28% (the median by which the solid metals' calculated surface energies exceed their liquids' measured surface tensions), were 1.3 J/m² too high on average, and their differences hardly beat predicting none (1.15 against 1.26 J/m²). The work functions of 41 faces, nearly all of elements, were 0.31 eV off, and 0.11 eV too low on average. Works between other compounds, and the distance, are unchecked. About a fifth of the library was added after this comparison: most of its magnets, ordered alloys and semimetals, every crystal of over 24 atoms, and those with Pr, Nd or a noble gas.", "properties": {"work of separation": {"bar": "missed, with an error in a change of 1.18 J/m², against a bar of 0.45 and 1.44 for predicting no change", "least_change_taken_as_resolved": "1.45 J/m²"}, "contact potential": {"bar": "missed, with an error in a change of 0.41 eV, against a bar of 0.30 and 0.82 for predicting no change", "least_change_taken_as_resolved": "0.45 eV"}}}, "warnings": ["Nothing tests how far the two crystals would react in time, or whether this interface could be grown. Other faces, endings or oxygen contents can give very different values."], "caution": "Some of these results are doubtful; see the notes after them.", "substrate": {"formula": "Co2B", "space_group": "I4/mcm", "lattice_lengths_A": [4.914, 4.914, 4.244], "face": "(211)", "cells_in_the_ending": 1, "outer_planes_before_relaxing": "CoB, Co₂ at 0.5 Å, CoB at 0.9 Å, CoB at 2.0 Å", "on_the_relaxed_bare_face": "each element's outermost atom lies at a depth of 0.0 Å for B and 0.2 Å for Co", "bare_work_function_eV": 5.02}, "film": {"formula": "YAg", "space_group": "Pm-3m", "lattice_lengths_A": [3.61, 3.61, 3.61], "face": "(100)", "cells_in_the_ending": 1, "outer_planes_before_relaxing": "Y, Ag at 1.8 Å", "on_the_relaxed_bare_face": "each element's outermost atom lies at a depth of 0.0 Å for Y and 1.6 Å for Ag", "note": "The lattice lengths are the unstrained crystal's, and the bare levels the strained film's.", "bare_work_function_eV": 3.3}, "fit": "4 cells of YAg(100) on 2 of Co₂B(211), with [001] along [11-3], in 52.5 Å² and 104 atoms; the film is strained by +1.1% and −0.3% in the plane and −0.4% along its normal", "values": {"work_of_separation_J_per_m2": 3.97, "shortest_distance_across_A": 2.6, "contact_potential_eV": -1.72}, "standard_errors": {}, "definitions": {"work_of_separation_J_per_m2": "The energy to part the interface into two relaxed slabs, with the film still strained.", "shortest_distance_across_A": "The shortest distance between an atom of the substrate and one of the film.", "contact_potential_eV": "The film's work function less the substrate's, on the bare faces that join."}, "search": ["the learned potential PET-MAD, with D3's dispersion, relaxed 32 placings of 2 pairs of endings, and has a work of separation of 4.41 J/m² for this one", "Co₂B ends, before relaxing and in one cell of its face, in CoB, Co₂ at 0.5 Å, CoB at 0.9 Å, CoB at 2.0 Å", "YAg ends, before relaxing and in one cell of its face, in Y, Ag at 1.8 Å", "the potential has no spin, and was given Ni in place of Co", "in the search, ferromagnetic Co₂B kept its bulk's structure throughout"], "other_endings": ["in the same DFT with YAg ending in Ag, Y at 1.8 Å, which ranks 1.05 J/m² behind: contact potential −0.99 eV and work of separation 2.92 J/m², with a bare work function of 4.03 eV for YAg and Ag–B nearest across (its joined cell's furthest atom, of Y, moved 0.80 Å)"], "bonding": "shortest distance across 2.60 Å (Y–Co, the film's atom first); contacts within 1.17 times their covalent radii and 0.7 Å of both atoms' shortest: Y–Co 30.5 per nm² at 2.60–3.26 Å, Y–B 11.4 per nm² at 2.67–2.74 Å", "structure": {"cell_A": [[3.318, 6.449, 0.0], [-4.825, 6.449, 0.0], [0.0, 0.0, 38.4]], "symbols": "B Co Co Co Co B B Co Co Co Co B B Co Co Co Co B B Co Co Co Co B B Co Co Co Co B B Co Co Co Co B B Co Co Co Co B B Co Co Co Co B B Co Co Co Co B B Co Co Co Co B B Co Co Co Co B B Co Co Co Co B Ag Y Ag Y Ag Y Ag Y Ag Y Ag Y Ag Y Ag Y Ag Y Ag Y Ag Y Ag Y Ag Y Ag Y Ag Y Ag Y", "substrate_atoms": 72, "positions_from_the_learned_potential_A": [[0.9, 3.12, 6.64], [3.05, 6.1, 6.8], [-1.88, 9.87, 7.11], [-2.99, 7.74, 7.13], [0.97, 5.07, 7.45], [-0.95, 8.04, 7.61], [-2.06, 6.52, 8.59], [0.84, 3.05, 8.75], [-4.1, 6.82, 9.06], [-1.88, 11.14, 9.09], [-1.99, 8.47, 9.4], [0.9, 4.99, 9.56], [-0.2, 3.47, 10.54], [1.94, 6.44, 10.7], [1.83, 3.77, 11.02], [0.73, 1.64, 11.04], [-0.13, 5.41, 11.36], [-2.06, 8.39, 11.51], [-3.17, 6.86, 12.49], [-0.27, 3.39, 12.65], [-1.13, 7.17, 12.97], [1.83, 5.03, 12.99], [-3.1, 8.81, 13.31], [-0.2, 5.34, 13.47], [-2.06, 10.26, 14.44], [-3.24, 6.79, 14.6], [0.73, 4.12, 14.92], [-1.13, 8.43, 14.94], [2.83, 5.76, 15.26], [-3.17, 8.74, 15.42], [-4.27, 7.21, 16.39], [-2.13, 10.19, 16.55], [-2.24, 7.52, 16.87], [0.73, 5.38, 16.89], [0.62, 2.71, 17.21], [2.76, 5.69, 17.37], [0.15, 9.57, 6.64], [-1.02, 6.1, 6.8], [-1.13, 3.43, 7.11], [1.08, 7.74, 7.13], [-3.1, 5.07, 7.45], [-0.2, 1.6, 7.61], [2.01, 6.52, 8.59], [0.08, 9.49, 8.75], [-0.02, 6.82, 9.06], [-1.13, 4.69, 9.09], [-1.24, 2.02, 9.4], [-3.17, 4.99, 9.56], [-0.95, 9.92, 10.54], [-2.13, 6.44, 10.7], [-2.24, 3.77, 11.02], [-0.02, 8.09, 11.04], [-0.89, 11.86, 11.36], [-1.31, 1.94, 11.51], [0.9, 6.86, 12.49], [-1.02, 9.84, 12.65], [-0.38, 0.72, 12.97], [-2.24, 5.03, 12.99], [0.97, 8.81, 13.31], [-0.95, 11.79, 13.47], [-1.31, 3.81, 14.44], [0.84, 6.79, 14.6], [-0.02, 10.57, 14.92], [-0.38, 1.98, 14.94], [-1.24, 5.76, 15.26], [0.9, 8.74, 15.42], [-0.2, 7.21, 16.39], [-1.38, 3.74, 16.55], [1.83, 7.52, 16.87], [-3.34, 5.38, 16.89], [-0.13, 9.16, 17.21], [-1.31, 5.69, 17.37], [-1.49, 7.84, 31.76], [-0.7, 5.42, 30.06], [-1.49, 7.85, 28.25], [-0.7, 5.42, 26.47], [-1.49, 7.84, 24.67], [-0.69, 5.41, 22.75], [-1.71, 7.9, 21.29], [0.1, 7.05, 19.09], [-3.15, 4.62, 31.76], [0.96, 8.65, 30.06], [-3.14, 4.62, 28.25], [0.96, 8.65, 26.47], [-3.15, 4.62, 24.67], [0.96, 8.65, 22.73], [-3.34, 4.74, 21.26], [-1.54, 3.74, 19.11], [1.75, 6.23, 31.76], [-2.28, 10.26, 30.06], [1.76, 6.23, 28.25], [-2.28, 10.26, 26.47], [1.75, 6.23, 24.67], [-2.27, 10.26, 22.97], [1.96, 6.13, 21.24], [-2.24, 10.19, 19.15], [0.1, 3.01, 31.76], [-3.94, 7.03, 30.06], [0.1, 3.01, 28.25], [-3.94, 7.04, 26.47], [0.09, 3.01, 24.67], [-3.95, 7.04, 22.99], [0.32, 2.91, 21.24], [-3.96, 7.06, 19.12]], "relaxed_positions_A": [[0.9, 3.12, 6.64], [3.05, 6.1, 6.8], [-1.88, 9.87, 7.11], [-2.99, 7.74, 7.13], [0.97, 5.07, 7.45], [-0.95, 8.04, 7.61], [-2.06, 6.52, 8.59], [0.84, 3.05, 8.75], [-4.1, 6.82, 9.06], [-1.88, 11.14, 9.09], [-1.99, 8.47, 9.4], [0.9, 4.99, 9.56], [-0.2, 3.47, 10.54], [1.94, 6.44, 10.7], [1.83, 3.77, 11.02], [0.73, 1.64, 11.04], [-0.13, 5.41, 11.36], [-2.06, 8.39, 11.51], [-3.17, 6.86, 12.49], [-0.26, 3.38, 12.65], [-1.13, 7.17, 12.96], [1.83, 5.03, 12.98], [-3.09, 8.8, 13.32], [-0.21, 5.33, 13.46], [-2.04, 10.28, 14.4], [-3.25, 6.79, 14.62], [0.74, 4.11, 14.92], [-1.13, 8.41, 14.94], [2.82, 5.78, 15.24], [-3.16, 8.7, 15.43], [-4.28, 7.15, 16.49], [-2.12, 10.21, 16.49], [-2.22, 7.58, 16.95], [0.7, 5.29, 16.99], [0.61, 2.74, 17.13], [2.75, 5.77, 17.27], [0.15, 9.57, 6.64], [-1.02, 6.1, 6.8], [-1.13, 3.43, 7.11], [1.08, 7.74, 7.13], [-3.1, 5.07, 7.45], [-0.2, 1.6, 7.61], [2.01, 6.52, 8.59], [0.08, 9.49, 8.75], [-0.02, 6.82, 9.06], [-1.13, 4.69, 9.09], [-1.24, 2.02, 9.4], [-3.17, 4.99, 9.56], [-0.95, 9.92, 10.54], [-2.13, 6.44, 10.7], [-2.24, 3.77, 11.02], [-0.02, 8.09, 11.04], [-0.89, 11.86, 11.36], [-1.31, 1.94, 11.51], [0.9, 6.86, 12.49], [-1.01, 9.83, 12.65], [-0.37, 0.72, 12.96], [-2.25, 5.04, 12.98], [0.98, 8.8, 13.32], [-0.96, 11.78, 13.46], [-1.28, 3.84, 14.38], [0.83, 6.78, 14.62], [-0.02, 10.56, 14.92], [-0.37, 1.96, 14.94], [-1.26, 5.79, 15.24], [0.9, 8.69, 15.44], [-0.2, 7.16, 16.47], [-1.36, 3.76, 16.45], [1.85, 7.57, 16.95], [-3.36, 5.3, 16.99], [-0.15, 9.19, 17.14], [-1.33, 5.77, 17.27], [-1.48, 7.84, 31.8], [-0.69, 5.42, 30.1], [-1.48, 7.85, 28.28], [-0.69, 5.43, 26.5], [-1.48, 7.84, 24.71], [-0.69, 5.42, 22.77], [-1.72, 7.92, 21.33], [0.08, 7.09, 19.12], [-3.14, 4.62, 31.8], [0.97, 8.65, 30.1], [-3.14, 4.62, 28.28], [0.97, 8.65, 26.5], [-3.14, 4.62, 24.71], [0.97, 8.65, 22.75], [-3.33, 4.74, 21.26], [-1.47, 3.75, 19.04], [1.76, 6.23, 31.8], [-2.28, 10.26, 30.1], [1.76, 6.24, 28.28], [-2.28, 10.26, 26.5], [1.76, 6.23, 24.71], [-2.26, 10.27, 22.99], [1.96, 6.13, 21.29], [-2.2, 10.2, 19.12], [0.1, 3.01, 31.8], [-3.93, 7.04, 30.1], [0.1, 3.01, 28.28], [-3.93, 7.04, 26.5], [0.1, 3.01, 24.71], [-3.95, 7.04, 23.0], [0.33, 2.92, 21.28], [-3.98, 7.09, 19.17]], "largest_force_eV_per_A": 0.033}, "notes_on_the_results": {"warnings": ["The joined cell has rearranged, moving an atom of Y in YAg by 1.8 Å, and another search could end elsewhere.", "The crystals have begun to react or mix, and the values include that. These atoms have lost at least half of their shortest bonds to their own crystal, and are bonded to the other: 1 Y of YAg (from Ag to B) and 1 Y of YAg (from Ag to Co)."]}, "run_times": ["structure search with the learned potential PET-MAD and D3 (104 atoms): 206 s on 16 vCPUs (AMD EPYC).", "r²SCAN+rVV10 relaxation of a slab in our DFT code, 5 runs (32 to 104 atoms): 36 to 4,647 s each on 16 vCPUs (AMD EPYC).", "r²SCAN+rVV10 single point of a slab in our DFT code, 2 runs (104 atoms): 622 to 836 s each on 60 vCPUs (Intel Xeon).", "r²SCAN+rVV10 single point of a slab in our DFT code, 3 runs (32 to 72 atoms): 25 to 798 s each on 16 vCPUs (AMD EPYC)."]}